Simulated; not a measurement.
{"material": "amorphous SiO₂/largely crystalline HfO₂ with an oxide layer of P, at 10.9×10¹⁴ cations/cm²", "family": "thinner and thicker dipole layers between amorphous silica and largely crystalline hafnia", "design": {"dopant": "P", "codopant": null, "share": 50, "cations": 12}, "added_cations_1e14_per_cm2": {"P": 10.88}, "method": "Learned potentials made this structure. NEP89 quenched the two films, and PET-MAD relaxed them, and then, with every mass set to 25 u, melted the middle of the stack at 5000 K, held it at 3200 K for 4.5 ps, cooled it to 1400 K in 9 ps and then to 100 K, and relaxed it. r²SCAN at 500 eV (PAW, Γ point, dipole correction) then relaxed it for up to 12 steps, towards 0.12 eV/Å. Atoms tagged 0 stayed where the potentials put them, and those tagged 2 moved as one body. The undoped stacks' and crystalline oxides' values were calculated beforehand in the DFT code, with the same PAW files. A threshold shift is the vacuum step of a blank, which is the same stack with a layer of HfO₂, less this stack's. In trials with P alone, at eight cations a cell, no chain of bonds joined the silica to the hafnia in 3 of 16 cells. The shift of such a cell is that of two separate faces with the oxide between them, and not of a bonded gate stack. The blank's layer has as many cations as this one. What HSE06 adds to the blank is taken from a blank with eight. No cell was tested for whether bonds still join the silica to the hafnia.", "check_against_measurements": "At this dose the method failed its check. With La, Al and Y, mean shifts from the blank were 0.37 V off, where predicting no shift gives 0.29, though the three came out in the measured order. From the stack with no layer, which wasn't the check's zero, they were 0.20 V off. The measured values were interpolated or scaled from other doses, and the other elements and quantities are unchecked at this one. No measured shift was compared for P.", "limits": "There is no silicon channel, gate metal or fixed charge, and the layer was put at the interface by hand. The potentials have no explicit long-range electrostatics. PET-MAD's energies favour large dipoles more than r²SCAN's do, so it probably exaggerates differences between layers. The slab's free faces can set its gap. The melt's height is fixed by an assumed volume for each oxide, which the added thickness mostly repeats.", "note": "This is one small glass. Its step scatters from glass to glass by 0.6 to 1.2 V, depending on the layer, so only the mean of many is a prediction. A state's shares are as the DFT code divides it among the atoms, and another division would give other shares.", "zero_of_the_shifts": "The blank only adds HfO₂ to HfO₂, which should shift nothing, yet its vacuum step lies 0.41 ± 0.05 V from that of the stack with no layer, for an unknown cause. So the zero of these shifts is unsure by about that much, and those from the blank were mostly more negative than the measured ones.", "threshold_shift_of_all_cells_V": {"mean": -1.039, "standard_error": 0.156, "cells": 119, "mean_from_the_stack_with_no_layer": -0.634}, "r2SCAN": {"vacuum_step_hafnia_less_silica_eV": 1.113, "slab_gap_eV": 3.013, "highest_filled_state_shares": {"Si": 0.0, "O": 0.95, "Hf": 0.05, "P": 0.0}, "lowest_empty_state_shares": {"Si": 0.24, "O": 0.73, "Hf": 0.0, "P": 0.03}, "threshold_shift_V": -3.696, "largest_force_left_eV_per_angstrom": 0.105, "dopants": {"P": {"effective_coordination_number": 3.83, "oxygen_bond_angstrom": 1.534, "share_of_its_oxygens_on_Si": 0.22, "share_of_its_oxygens_on_Hf": 0.49}}, "Si_O_Si_bridges": 43, "oxygens_on_one_Si": 10, "O_O_bonds": 0}, "structure_from_the_learned_potentials": {"cell_angstrom": [10.5, 10.5, 32.0], "elements": "Si O O O O O Si O O O O O Si Si O Si O O O Si O O O Si O Si Si Si O O Si Si O Si Si Si O O O Si Si O Si O O Si O O O O O Si O Si O O O O Si O Si O Si O O O O O O O O O O O O O O O Hf Hf O O O O O Hf Hf Hf Hf O O O O O O O Hf O Hf Hf O Hf O Hf Hf O O O O O Hf O O O O O O Hf O O O Hf O O Hf Hf O Hf O O Hf O Hf Hf O Hf O O O O O O Hf Hf O P O P O O O O O P P O O O O O O O O P P O O O P P P O O O P O O O O O O O O P O P", "tags": "110111110011111110000100100001110110001000001000001010101010001011100111111222121221212111212211212222212221112112122112121111122212212211122211111111111111111111111111111111111111111111", "positions_angstrom": [[9.323, 2.601, 11.18], [1.259, 5.478, 12.689], [5.498, 1.942, 7.649], [5.7, 7.584, 11.624], [8.217, 1.565, 11.711], [4.859, 5.769, 9.782], [3.3, 5.984, 9.439], [3.124, 6.411, 17.346], [8.62, 5.064, 6.549], [3.021, 6.167, 7.855], [2.998, 1.724, 15.117], [8.459, 3.692, 10.402], [5.926, 8.914, 10.774], [6.85, 0.867, 12.137], [4.103, 5.638, 12.301], [10.219, 4.923, 12.84], [6.73, 5.249, 11.472], [2.45, 4.68, 5.646], [6.457, 4.384, 7.878], [3.416, 8.642, 6.11], [3.221, 0.674, 7.289], [8.144, 5.915, 9.193], [1.993, 8.897, 6.906], [6.089, 3.212, 6.827], [3.446, 5.658, 19.744], [8.752, 9.887, 7.171], [2.376, 6.126, 6.34], [6.188, 8.374, 7.661], [5.011, 3.895, 5.823], [3.8, 1.716, 9.766], [2.662, 4.912, 12.074], [4.111, 0.754, 11.005], [9.232, 0.253, 5.872], [8.154, 5.234, 10.678], [2.02, 5.286, 16.896], [0.744, 7.982, 7.433], [3.233, 3.182, 7.642], [9.786, 8.64, 7.344], [0.899, 7.77, 9.077], [7.53, 5.58, 7.665], [8.826, 3.444, 6.45], [0.48, 1.343, 7.489], [0.002, 1.269, 5.93], [3.533, 9.895, 5.08], [2.485, 4.928, 10.42], [3.462, 3.5, 6.042], [7.404, 2.807, 5.979], [4.726, 8.61, 7.043], [8.807, 0.345, 8.49], [3.287, 2.171, 5.136], [7.945, 1.621, 16.021], [3.953, 1.818, 8.191], [2.642, 4.413, 15.61], [2.821, 0.724, 5.683], [2.854, 3.534, 12.992], [9.991, 2.781, 5.523], [5.382, 1.455, 11.752], [9.069, 2.975, 7.992], [5.348, 6.046, 11.324], [6.768, 6.92, 7.243], [9.789, 1.638, 8.55], [0.836, 6.633, 6.502], [2.469, 3.243, 14.525], [7.237, 9.408, 6.997], [4.56, 9.758, 10.683], [10.269, 1.868, 10.082], [10.17, 3.353, 12.342], [3.229, 7.18, 5.429], [1.272, 0.677, 5.169], [2.31, 9.887, 9.337], [9.204, 0.443, 14.161], [6.32, 8.559, 9.26], [9.771, 4.941, 14.423], [1.833, 6.739, 21.791], [9.081, 8.813, 23.273], [10.125, 5.362, 26.871], [2.068, 5.368, 26.91], [7.636, 3.619, 25.102], [7.431, 6.58, 18.252], [0.92, 0.112, 26.491], [1.347, 1.589, 17.059], [10.162, 3.611, 24.914], [2.069, 8.861, 26.91], [3.087, 7.504, 10.062], [4.869, 5.374, 26.852], [6.666, 7.51, 21.826], [3.5, 8.866, 25.376], [1.882, 3.298, 22.935], [1.325, 5.32, 20.376], [0.91, 8.95, 22.312], [4.871, 1.873, 26.854], [8.439, 6.341, 22.614], [10.162, 7.113, 24.914], [4.91, 7.118, 24.894], [8.52, 0.455, 21.425], [0.852, 1.649, 22.531], [8.753, 5.369, 25.398], [7.29, 9.737, 15.225], [8.752, 1.869, 25.398], [0.92, 7.114, 26.493], [7.638, 7.121, 25.103], [6.161, 0.122, 26.486], [4.869, 8.871, 26.85], [10.275, 0.015, 22.818], [0.921, 3.613, 26.493], [2.382, 0.114, 25.092], [4.91, 3.617, 24.897], [3.491, 9.284, 23.017], [10.005, 3.738, 16.744], [0.209, 4.935, 22.3], [6.162, 3.62, 26.485], [2.585, 3.947, 21.203], [6.112, 9.353, 22.271], [7.309, 5.371, 26.915], [8.833, 1.73, 23.338], [2.384, 3.617, 25.095], [10.125, 8.87, 26.87], [8.608, 4.861, 21.136], [6.355, 5.293, 21.652], [2.071, 1.863, 26.91], [9.428, 1.45, 18.838], [6.162, 7.121, 26.482], [4.599, 7.198, 21.686], [6.572, 7.86, 16.68], [2.85, 8.389, 21.358], [4.804, 0.315, 22.748], [9.366, 7.32, 18.234], [3.501, 1.866, 25.378], [7.312, 1.873, 26.92], [7.634, 0.123, 25.104], [4.367, 5.232, 21.654], [7.309, 8.872, 26.916], [3.5, 5.368, 25.378], [8.397, 10.467, 19.381], [2.381, 7.116, 25.091], [8.752, 8.872, 25.396], [10.281, 4.062, 19.934], [7.893, 5.085, 19.353], [6.404, 0.541, 19.25], [4.909, 0.119, 24.897], [10.129, 1.863, 26.866], [10.16, 0.11, 24.911], [10.375, 7.162, 22.756], [0.343, 2.785, 18.491], [3.802, 8.046, 19.253], [9.773, 5.069, 16.028], [0.608, 5.913, 16.284], [10.238, 7.694, 19.4], [1.19, 7.28, 19.207], [4.012, 1.046, 20.949], [9.878, 6.769, 20.642], [10.112, 8.532, 14.384], [2.25, 9.983, 20.2], [2.982, 0.765, 19.859], [3.98, 6.673, 18.672], [9.266, 5.747, 11.791], [8.083, 2.934, 21.298], [9.959, 9.157, 19.783], [1.674, 4.441, 18.216], [6.971, 9.846, 11.598], [1.981, 1.851, 19.52], [6.844, 1.079, 13.763], [0.622, 10.424, 12.874], [6.869, 9.306, 16.692], [5.38, 0.891, 18.149], [2.707, 0.562, 11.852], [3.437, 1.962, 23.326], [5.392, 2.216, 17.554], [10.404, 9.931, 14.196], [2.037, 9.782, 12.459], [1.521, 1.422, 15.608], [8.051, 9.659, 17.566], [5.622, 10.188, 17.04], [2.782, 9.116, 13.509], [1.979, 8.585, 9.881], [1.453, 8.764, 11.368], [0.935, 0.01, 15.287], [3.397, 5.024, 23.323], [5.392, 6.234, 18.35], [8.498, 5.736, 16.439], [7.227, 7.787, 19.97], [3.904, 0.446, 18.575], [0.918, 2.551, 14.691], [7.806, 0.712, 14.909], [6.437, 1.583, 22.541], [7.875, 1.712, 22.151]]}, "structure_after_r2SCAN": {"cell_angstrom": [10.5, 10.5, 32.0], "elements": "Si O O O O O Si O O O O O Si Si O Si O O O Si O O O Si O Si Si Si O O Si Si O Si Si Si O O O Si Si O Si O O Si O O O O O Si O Si O O O O Si O Si O Si O O O O O O O O O O O O O O O Hf Hf O O O O O Hf Hf Hf Hf O O O O O O O Hf O Hf Hf O Hf O Hf Hf O O O O O Hf O O O O O O Hf O O O Hf O O Hf Hf O Hf O O Hf O Hf Hf O Hf O O O O O O Hf Hf O P O P O O O O O P P O O O O O O O O P P O O O P P P O O O P O O O O O O O O P O P", "tags": "110111110011111110000100100001110110001000001000001010101010001011100111111222121221212111212211212222212221112112122112121111122212212211122211111111111111111111111111111111111111111111", "positions_angstrom": [[9.293, 2.614, 11.164], [1.246, 5.49, 12.675], [5.498, 1.942, 7.649], [5.584, 7.644, 11.622], [8.213, 1.552, 11.69], [4.854, 5.802, 9.79], [3.303, 6.033, 9.436], [3.127, 6.276, 17.202], [8.62, 5.064, 6.549], [3.021, 6.167, 7.855], [2.973, 1.604, 14.924], [8.377, 3.689, 10.413], [5.893, 8.941, 10.748], [6.85, 0.866, 12.144], [4.076, 5.632, 12.294], [10.211, 4.923, 12.816], [6.728, 5.342, 11.474], [2.45, 4.68, 5.646], [6.457, 4.384, 7.878], [3.416, 8.642, 6.11], [3.221, 0.674, 7.289], [8.158, 5.909, 9.175], [1.993, 8.897, 6.906], [6.089, 3.212, 6.827], [3.434, 5.519, 19.602], [8.752, 9.887, 7.171], [2.376, 6.126, 6.34], [6.188, 8.374, 7.661], [5.011, 3.895, 5.823], [3.79, 1.767, 9.765], [2.63, 4.919, 12.053], [4.12, 0.796, 10.994], [9.232, 0.253, 5.872], [8.141, 5.249, 10.674], [2.016, 5.153, 16.8], [0.744, 7.982, 7.433], [3.233, 3.182, 7.642], [9.786, 8.64, 7.344], [0.896, 7.753, 9.074], [7.53, 5.58, 7.665], [8.826, 3.444, 6.45], [0.48, 1.343, 7.489], [0.002, 1.269, 5.93], [3.533, 9.895, 5.08], [2.449, 5.012, 10.397], [3.462, 3.5, 6.042], [7.404, 2.807, 5.979], [4.726, 8.61, 7.043], [8.807, 0.345, 8.49], [3.287, 2.171, 5.136], [8.003, 1.45, 16.011], [3.953, 1.818, 8.191], [2.606, 4.305, 15.466], [2.821, 0.724, 5.683], [2.798, 3.481, 12.861], [9.991, 2.781, 5.523], [5.389, 1.474, 11.749], [9.069, 2.975, 7.992], [5.319, 6.085, 11.342], [6.768, 6.92, 7.243], [9.789, 1.638, 8.55], [0.836, 6.633, 6.502], [2.426, 3.136, 14.397], [7.237, 9.408, 6.997], [4.569, 9.832, 10.544], [10.252, 1.892, 10.069], [10.184, 3.37, 12.27], [3.229, 7.18, 5.429], [1.272, 0.677, 5.169], [2.169, 9.951, 9.323], [9.174, 0.313, 14.052], [6.329, 8.53, 9.256], [9.758, 4.851, 14.362], [1.852, 6.589, 21.674], [9.141, 8.685, 23.165], [10.212, 5.191, 26.759], [2.155, 5.196, 26.798], [7.723, 3.448, 24.99], [7.427, 6.448, 18.146], [1.007, -0.059, 26.379], [1.427, 1.511, 16.952], [10.25, 3.44, 24.802], [2.156, 8.69, 26.798], [3.136, 7.599, 9.952], [4.957, 5.202, 26.74], [6.648, 7.368, 21.667], [3.588, 8.695, 25.264], [1.988, 3.099, 22.858], [1.304, 5.2, 20.279], [0.942, 8.808, 22.152], [4.958, 1.702, 26.742], [8.39, 6.289, 22.415], [10.249, 6.942, 24.802], [4.998, 6.947, 24.782], [8.544, 0.324, 21.264], [0.909, 1.494, 22.429], [8.84, 5.198, 25.286], [7.271, 9.612, 15.105], [8.84, 1.698, 25.286], [1.008, 6.943, 26.381], [7.725, 6.95, 24.991], [6.248, -0.05, 26.374], [4.957, 8.7, 26.738], [10.32, -0.133, 22.707], [1.009, 3.442, 26.381], [2.469, -0.058, 24.98], [4.997, 3.446, 24.785], [3.528, 9.135, 22.856], [9.998, 3.598, 16.644], [0.103, 4.877, 22.145], [6.25, 3.449, 26.373], [2.556, 3.819, 21.091], [6.162, 9.2, 22.153], [7.397, 5.2, 26.803], [8.87, 1.551, 23.214], [2.472, 3.446, 24.983], [10.212, 8.699, 26.758], [8.589, 4.747, 21.019], [6.35, 5.13, 21.474], [2.159, 1.692, 26.798], [9.466, 1.255, 18.667], [6.25, 6.95, 26.37], [4.596, 7.045, 21.549], [6.488, 7.704, 16.495], [2.848, 8.245, 21.223], [4.857, 0.141, 22.644], [9.379, 7.182, 18.071], [3.589, 1.695, 25.266], [7.4, 1.702, 26.808], [7.722, -0.048, 24.992], [4.366, 5.081, 21.512], [7.397, 8.701, 26.804], [3.588, 5.197, 25.266], [8.392, 10.318, 19.25], [2.469, 6.945, 24.979], [8.84, 8.701, 25.284], [10.277, 3.916, 19.808], [7.91, 4.954, 19.198], [6.404, 0.448, 19.073], [4.996, -0.052, 24.785], [10.217, 1.692, 26.754], [10.248, -0.061, 24.799], [10.369, 7.032, 22.628], [0.36, 2.632, 18.434], [3.848, 7.903, 19.092], [9.763, 4.943, 15.981], [0.594, 5.788, 16.211], [10.246, 7.56, 19.241], [1.201, 7.146, 19.057], [4.026, 0.83, 20.825], [9.884, 6.655, 20.48], [10.147, 8.424, 14.212], [2.251, 9.809, 20.006], [2.989, 0.6, 19.735], [3.991, 6.52, 18.537], [9.274, 5.753, 11.751], [8.126, 2.803, 21.2], [9.958, 9.026, 19.601], [1.692, 4.276, 18.091], [6.946, 9.852, 11.572], [1.989, 1.705, 19.44], [6.847, 1.05, 13.758], [0.649, 10.394, 12.822], [6.804, 9.142, 16.572], [5.369, 0.785, 17.99], [2.725, 0.55, 11.827], [3.503, 1.806, 23.196], [5.385, 2.09, 17.349], [10.395, 9.841, 14.115], [2.071, 9.77, 12.452], [1.517, 1.323, 15.507], [7.988, 9.457, 17.449], [5.582, 10.059, 16.885], [2.835, 9.121, 13.496], [1.961, 8.617, 9.856], [1.517, 8.718, 11.368], [0.876, -0.084, 15.235], [3.448, 4.854, 23.198], [5.39, 6.05, 18.204], [8.471, 5.598, 16.335], [7.219, 7.685, 19.802], [3.898, 0.359, 18.426], [0.88, 2.432, 14.581], [7.807, 0.58, 14.88], [6.475, 1.423, 22.399], [7.917, 1.565, 22.027]]}, "run_times": ["melt and quench of 2 cells with the learned potential PET-MAD, 64 runs (186 atoms): 3,452 to 8,199 s each on 4 vCPUs (AMD EPYC, Intel Xeon).", "r²SCAN relaxation, 126 runs (186 atoms): 158 to 898 s each on 16 vCPUs (AMD EPYC, Intel Xeon).", "HSE06 single point, 4 runs (186 atoms): 742 to 1,096 s each on 16 vCPUs (AMD EPYC)."]}